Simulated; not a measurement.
{"formula": "Ca2NpO5", "space_group": "C2/c", "property": "band gap", "method": {"name": "HSE06, without phonons or spin–orbit coupling", "program": "dft", "known_error": "We have no test on such magnets, and in our tests on four magnetic dioxides of actinides HSE06 missed the measured gap by 0.3 eV on average."}, "notes": ["The least direct gap is taken within one spin.", "Spin–orbit coupling, which is left out, splits a partly filled f shell, and may change this gap markedly.", "Coordinates of k are in the reciprocal axes of the conventional cell.", "The remaining notes are on the crystal's structure and ground state.", "A partly filled 5f shell has several states in r²SCAN, and a calculation can end in one that is up to 0.1 eV per atom above the lowest, with another gap and another ranking of the magnetic orders.", "The ground state's moments on neptunium are the spins alone, without the orbital moments that spin–orbit coupling brings. The real moments on neptunium, and their order, may be quite different, or they may vanish.", "r²SCAN puts the filled 5f levels of neptunium too high and the empty ones too low, so the real gap may be much wider than r²SCAN's, as it was by 1.5 to 2 eV in our tests of three dioxides.", "r²SCAN can choose the wrong magnetic order, or give one to a crystal that really has none."], "caution": "The crystal's structure or ground state is in some doubt; see the notes after the results.", "values": {"band_gap_eV": 3.83, "gap_type": "between opposite spins", "valence_top_at": "zone-boundary point k = (1, 0, 0)", "conduction_bottom_at": "zone-boundary point k = (1, 0, 0)", "least_direct_gap_eV": 3.88, "least_direct_gap_at": "zone-boundary point k = (1, 0, 0)", "band_gap_with_spin_orbit_eV": null}, "structure": {"cell": {"a": 11.9, "b": 5.603, "c": 7.922, "beta": 114.46}, "sites": [["Ca", "8f", 0.1375, 0.4996, 0.2563], ["Np", "4a", 0, 0, 0], ["O", "4e", 0, 0.1843, 0.25], ["O", "8f", 0.072, 0.3088, 0.9604], ["O", "8f", 0.1667, 0.1393, 0.6436]], "relaxed_in": "r²SCAN", "starting_structure": "a calculated one from the Alexandria database"}, "ground_state": {"method": "r²SCAN", "program": "dft", "energy_above_hull_meV_per_atom": 13, "band_gap_eV": 1.93, "band_gap_with_spin_orbit_eV": 1.61, "magnetic_order": "ferromagnetic", "kind_of_order_is_decided_in_this_method": false}, "notes_on_the_results": {"notes": ["The valence top is in the minority spin, and the conduction bottom in the other.", "HSE06 with spin–orbit coupling isn't set up here for magnets. The change that the coupling makes in r²SCAN would leave a gap of 3.52 eV, but what it does to this partly filled shell there needn't hold in HSE06.", "The remaining notes are on the crystal's structure and ground state.", "The crystal lies 13 meV per atom above another structure of this formula, one built by analogy in space group P2_1/c.", "The magnetic order is undecided, since the lowest states are too close to rank with confidence.", "The gap depends on the order: in r²SCAN and on the same k-points, another state, with opposed spins and no net moment, has a gap that is 0.11 eV wider."]}, "run_times": {"this_property": ["HSE06 single point with band energies, 2 runs (16 atoms, 30 k-points, bands at 5 k-points, spin-polarised): 2.8 to 3.0 min each on 16 vCPUs (Intel Xeon).", "PBEsol+U single point, 2 runs (16 atoms, 12 k-points, spin-polarised): 7 to 8 s each on 4 vCPUs (AMD EPYC).", "PBEsol+U search for the lowest filling of the orbitals (16 atoms, 12 k-points, spin-polarised, light settings): 78 s on 4 vCPUs (AMD EPYC).", "Together these used 98 vCPU-minutes."]}}